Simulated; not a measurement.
{"material": "amorphous SiO₂/largely crystalline HfO₂ with an oxide layer of Gd, at 10.9×10¹⁴ cations/cm²", "family": "thinner and thicker dipole layers between amorphous silica and largely crystalline hafnia", "design": {"dopant": "Gd", "codopant": null, "share": 50, "cations": 12}, "added_cations_1e14_per_cm2": {"Gd": 10.88}, "method": "Learned potentials made this structure. NEP89 quenched the two films, and PET-MAD relaxed them, and then, with every mass set to 25 u, melted the middle of the stack at 5000 K, held it at 3200 K for 4.5 ps, cooled it to 1400 K in 9 ps and then to 100 K, and relaxed it. r²SCAN in VASP at 420 eV (PAW, Γ point, dipole correction) then relaxed it for up to 12 steps, towards 0.12 eV/Å. Atoms tagged 0 stayed where the potentials put them, and those tagged 2 moved as one body. A threshold shift is the vacuum step of a blank, which is the same stack with a layer of HfO₂, less this stack's. The learned potential is poor for open 4f shells, so it melted Y in place of Gd, and only the DFT relaxation tells the two apart. There Gd is trivalent, with its 4f electrons held in the core, so their levels are left out of the gap. Our DFT code has no PAW file of Eu, Gd or Yb with 4f in the core, so VASP calculated these cells. The undoped ones are our DFT code's. The blank's layer has as many cations as this one. What HSE06 adds to the blank is taken from a blank with eight. No cell was tested for whether bonds still join the silica to the hafnia.", "check_against_measurements": "At this dose the method failed its check. With La, Al and Y, mean shifts from the blank were 0.37 V off, where predicting no shift gives 0.29, though the three came out in the measured order. From the stack with no layer, which wasn't the check's zero, they were 0.20 V off. The measured values were interpolated or scaled from other doses, and the other elements and quantities are unchecked at this one. Measured with Gd alone, in other stacks: about −0.35 V from a cap of unknown dose, though +0.11 V without the gate's silicon overlayer (Caraveo-Frescas et al., Applied Physics Letters, 2012).", "limits": "There is no silicon channel, gate metal or fixed charge, and the layer was put at the interface by hand. The potentials have no explicit long-range electrostatics. PET-MAD's energies favour large dipoles more than r²SCAN's do, so it probably exaggerates differences between layers. The slab's free faces can set its gap. The melt's height is fixed by an assumed volume for each oxide, which the added thickness mostly repeats.", "note": "This is one small glass. Its step scatters from glass to glass by 0.6 to 1.2 V, depending on the layer, so only the mean of many is a prediction. A state's shares are of its weight inside VASP's PAW spheres, and another division would give other shares.", "zero_of_the_shifts": "The blank only adds HfO₂ to HfO₂, which should shift nothing, yet its vacuum step lies 0.41 ± 0.05 V from that of the stack with no layer, for an unknown cause. So the zero of these shifts is unsure by about that much, and those from the blank were mostly more negative than the measured ones.", "threshold_shift_of_all_cells_V": {"mean": -0.701, "standard_error": 0.078, "cells": 128, "mean_from_the_stack_with_no_layer": -0.291}, "r2SCAN": {"vacuum_step_hafnia_less_silica_eV": -2.681, "slab_gap_eV": 2.916, "highest_filled_state_shares": {"Si": 0.0, "O": 0.91, "Hf": 0.0, "Gd": 0.09}, "lowest_empty_state_shares": {"Si": 0.0, "O": 0.14, "Hf": 0.85, "Gd": 0.01}, "threshold_shift_V": 0.566, "largest_force_left_eV_per_angstrom": 0.123, "dopants": {"Gd": {"effective_coordination_number": 4.96, "oxygen_bond_angstrom": 2.259, "share_of_its_oxygens_on_Si": 0.45, "share_of_its_oxygens_on_Hf": 0.45}}, "Si_O_Si_bridges": 40, "oxygens_on_one_Si": 16, "O_O_bonds": 0}, "structure_from_the_learned_potentials": {"cell_angstrom": [10.5, 10.5, 31.0], "elements": "Si O Si O Si O Si Si O O O Si O Si O O O Si O O O O Si O Si O O O O Si O O O O O O Si Si Si Si Si O O O O O Si O O O O O O O O O Si O O O Si Si O O O Si O Si O O Si Si O O Hf Hf O O Hf O Hf O O O O Hf Hf O Hf O Hf O O Hf O O O O O Hf O Hf O O O O Hf O O O O Hf O O Hf O O Hf Hf O O Hf O Hf Hf O Hf O O O Hf O O O Hf O O O O O O Hf Hf O Gd Gd O O O O O O Gd O O O O Gd Gd Gd O O Gd Gd O O O Gd Gd O O Gd O Gd", "tags": "010100001111110111111101100110010010111010000111100000100001010011010010121221122121122112221112211121211111221211112211122212121221221222121222111111111111111111111111111111", "positions_angstrom": [[3.743, 9.258, 7.417], [5.283, 3.655, 11.237], [0.996, 9.025, 6.575], [3.704, 1.559, 10.955], [5.669, 6.847, 7.583], [3.729, 0.395, 7.63], [1.188, 6.043, 6.256], [9.689, 3.949, 6.025], [8.387, 7.397, 10.958], [0.291, 7.109, 14.835], [7.621, 3.596, 12.541], [8.676, 0.945, 9.5], [2.189, 0.617, 13.013], [1.424, 3.874, 10.937], [6.398, 7.084, 9.008], [7.063, 8.72, 12.431], [6.828, 1.799, 21.587], [6.776, 7.346, 13.29], [0.253, 4.455, 9.984], [8.536, 9.968, 10.258], [7.225, 5.052, 10.382], [1.225, 2.276, 11.226], [3.985, 4.706, 6.377], [9.72, 1.986, 13.233], [9.111, 10.097, 17.367], [5.349, 4.508, 5.452], [6.988, 3.467, 7.285], [8.728, 1.954, 10.771], [4.98, 3.141, 15.19], [10.188, 5.199, 8.69], [9.614, 4.097, 7.652], [9.774, 9.05, 12.49], [8.946, 6.193, 8.975], [3.477, 3.138, 6.616], [1.207, 4.735, 12.303], [4.702, 2.614, 8.698], [6.566, 4.526, 11.737], [9.3, 6.39, 15.158], [4.187, 2.949, 10.238], [4.295, 1.884, 7.313], [8.338, 2.101, 12.365], [2.595, 9.152, 6.268], [4.532, 5.652, 7.628], [8.241, 4.316, 5.319], [0.747, 9.041, 8.186], [2.898, 3.968, 10.221], [1.518, 7.784, 15.773], [1.168, 7.638, 10.303], [9.451, 4.881, 14.755], [8.18, 1.117, 6.281], [0.695, 7.567, 5.909], [9.844, 1.242, 8.29], [0.072, 10.287, 6.087], [0.232, 5.026, 5.438], [1.8, 10.247, 10.432], [2.716, 5.594, 5.852], [6.854, 4.629, 6.134], [5.634, 1.477, 6.501], [7.288, 1.22, 8.692], [7.337, 1.081, 13.083], [9.772, 1.103, 6.639], [8.467, 8.928, 11.534], [5.046, 8.304, 7.08], [3.22, 8.6, 8.81], [5.642, 7.767, 14.363], [7.666, 6.486, 9.827], [6.85, 6.189, 6.644], [1.732, 8.872, 9.493], [0.929, 5.877, 7.867], [10.278, 2.436, 5.841], [2.231, 0.98, 11.41], [7.044, 1.832, 7.196], [2.582, 7.904, 12.814], [2.989, 3.087, 23.668], [7.545, 2.329, 18.27], [1.74, 6.579, 25.254], [5.844, 4.834, 25.678], [6.22, 1.065, 17.335], [3.226, 9.981, 21.143], [0.594, 4.83, 25.681], [1.741, 3.081, 25.254], [4.108, 1.509, 22.029], [8.238, 3.081, 23.669], [1.06, 3.232, 18.637], [3.039, 6.609, 20.501], [9.652, 8.329, 24.15], [6.99, 3.082, 25.255], [8.207, 6.274, 19.434], [5.387, 3.196, 21.142], [0.596, 8.33, 25.675], [4.403, 8.333, 24.15], [5.518, 10.083, 23.865], [4.477, 4.8, 22.087], [2.306, 2.679, 21.727], [1.228, 7.572, 17.342], [0.596, 1.332, 25.677], [8.238, 6.584, 23.668], [0.627, 6.241, 19.745], [3.151, 1.119, 17.271], [4.624, 0.074, 18.107], [3.037, 4.835, 25.626], [8.541, 3.053, 21.549], [0.266, 6.578, 23.865], [5.283, 10.437, 20.144], [1.696, 0.909, 20.977], [5.376, 6.497, 19.471], [6.7, 10.05, 21.501], [6.002, 3.47, 19.249], [0.268, 3.082, 23.864], [2.987, 10.081, 23.667], [9.494, 4.878, 22.06], [9.653, 4.83, 24.151], [3.454, 3.233, 20.208], [4.362, 8.51, 22.05], [1.245, 6.706, 21.572], [1.593, 4.535, 21.502], [8.288, 1.335, 25.626], [1.739, 10.08, 25.252], [8.214, 6.424, 21.463], [1.638, 8.717, 21.472], [7.572, 3.901, 17.213], [9.653, 1.332, 24.151], [5.845, 1.332, 25.68], [6.989, 6.582, 25.253], [6.716, 5.287, 18.45], [3.038, 8.332, 25.625], [4.913, 6.662, 21.35], [3.037, 1.333, 25.62], [8.255, 10.055, 20.511], [8.284, 4.833, 25.623], [4.403, 4.833, 24.151], [9.766, 7.814, 21.785], [8.288, 8.332, 25.626], [8.237, 10.083, 23.669], [2.083, 4.656, 19.36], [5.517, 3.082, 23.866], [2.988, 6.582, 23.668], [5.846, 8.334, 25.677], [8.822, 2.866, 19.672], [0.264, 10.081, 23.864], [6.958, 4.676, 21.421], [4.405, 1.332, 24.149], [6.991, 10.082, 25.255], [5.517, 6.584, 23.863], [6.821, 7.993, 16.309], [0.085, 0.014, 14.119], [0.883, 1.666, 15.488], [5.842, 6.156, 16.894], [8.816, 6.715, 16.664], [3.152, 9.452, 19.222], [1.7, 9.318, 15.263], [9.72, 1.485, 22.078], [0.978, 1.388, 17.655], [3.03, 7.153, 15.622], [6.761, 7.847, 21.588], [2.406, 3.914, 14.983], [9.339, 9.753, 15.8], [3.145, 1.802, 15.068], [0.834, 7.1, 12.265], [0.466, 3.572, 14.144], [10.382, 9.864, 18.464], [8.007, 9.036, 17.881], [6.391, 1.602, 14.989], [3.54, 7.415, 18.208], [9.021, 1.223, 17.413], [4.74, 0.343, 14.734], [6.311, 5.913, 12.62], [10.335, 10.097, 21.049], [4.02, 5.046, 15.744], [8.1, 7.129, 14.275], [4.93, 8.872, 17.201], [3.716, 8.937, 14.168], [3.196, 5.253, 17.835], [9.825, 7.495, 18.436]]}, "structure_after_r2SCAN": {"cell_angstrom": [10.5, 10.5, 31.0], "elements": "Si O Si O Si O Si Si O O O Si O Si O O O Si O O O O Si O Si O O O O Si O O O O O O Si Si Si Si Si O O O O O Si O O O O O O O O O Si O O O Si Si O O O Si O Si O O Si Si O O Hf Hf O O Hf O Hf O O O O Hf Hf O Hf O Hf O O Hf O O O O O Hf O Hf O O O O Hf O O O O Hf O O Hf O O Hf Hf O O Hf O Hf Hf O Hf O O O Hf O O O Hf O O O O O O Hf Hf O Gd Gd O O O O O O Gd O O O O Gd Gd Gd O O Gd Gd O O O Gd Gd O O Gd O Gd", "tags": "010100001111110111111101100110010010111010000111100000100001010011010010121221122121122112221112211121211111221211112211122212121221221222121222111111111111111111111111111111", "positions_angstrom": [[3.743, 9.258, 7.417], [5.22, 3.644, 11.204], [0.996, 9.025, 6.575], [3.67, 1.524, 10.919], [5.669, 6.847, 7.583], [3.729, 0.395, 7.63], [1.188, 6.043, 6.256], [9.689, 3.949, 6.025], [8.359, 7.355, 10.969], [0.059, 7.208, 14.773], [7.521, 3.553, 12.515], [8.672, 0.928, 9.47], [2.177, 0.56, 12.963], [1.371, 3.818, 10.935], [6.398, 7.084, 9.008], [6.868, 8.708, 12.249], [6.383, 2.037, 21.486], [6.586, 7.36, 13.152], [0.218, 4.46, 10.0], [8.485, 9.938, 10.184], [7.227, 5.008, 10.353], [1.172, 2.211, 11.178], [3.985, 4.706, 6.377], [9.635, 2.03, 13.178], [8.766, 10.35, 17.222], [5.349, 4.508, 5.452], [6.988, 3.467, 7.285], [8.72, 1.943, 10.732], [4.853, 3.222, 14.984], [10.188, 5.199, 8.69], [9.614, 4.097, 7.652], [9.609, 9.06, 12.446], [8.946, 6.193, 8.975], [3.477, 3.138, 6.616], [1.149, 4.659, 12.31], [4.702, 2.614, 8.698], [6.503, 4.502, 11.684], [9.063, 6.509, 15.088], [4.141, 2.925, 10.212], [4.295, 1.884, 7.313], [8.27, 2.079, 12.297], [2.595, 9.152, 6.268], [4.532, 5.652, 7.628], [8.241, 4.316, 5.319], [0.747, 9.041, 8.186], [2.836, 3.916, 10.21], [1.297, 7.864, 15.691], [1.139, 7.583, 10.25], [9.212, 4.982, 14.752], [8.18, 1.117, 6.281], [0.695, 7.567, 5.909], [9.844, 1.242, 8.29], [0.072, 10.287, 6.087], [0.232, 5.026, 5.438], [1.774, 10.194, 10.418], [2.716, 5.594, 5.852], [6.854, 4.629, 6.134], [5.634, 1.477, 6.501], [7.288, 1.22, 8.692], [7.295, 1.006, 12.97], [9.772, 1.103, 6.639], [8.333, 8.926, 11.465], [5.046, 8.304, 7.08], [3.22, 8.6, 8.81], [5.404, 7.753, 14.184], [7.653, 6.454, 9.81], [6.85, 6.189, 6.644], [1.726, 8.831, 9.477], [0.929, 5.877, 7.867], [10.278, 2.436, 5.841], [2.201, 0.938, 11.366], [7.044, 1.832, 7.196], [2.272, 7.888, 12.803], [2.493, 3.326, 23.524], [7.238, 2.573, 18.127], [1.244, 6.818, 25.111], [5.347, 5.072, 25.534], [5.93, 1.276, 17.282], [2.796, 10.188, 20.936], [0.098, 5.069, 25.537], [1.245, 3.32, 25.11], [3.645, 1.746, 21.902], [7.742, 3.32, 23.525], [0.704, 3.456, 18.489], [2.63, 6.802, 20.402], [9.156, 8.568, 24.006], [6.494, 3.321, 25.111], [7.834, 6.554, 19.327], [4.952, 3.412, 20.99], [0.1, 8.569, 25.531], [3.907, 8.572, 24.006], [5.021, 10.322, 23.721], [4.069, 5.02, 21.969], [1.871, 2.899, 21.563], [0.964, 7.674, 17.26], [0.1, 1.571, 25.534], [7.741, 6.823, 23.524], [0.222, 6.419, 19.646], [2.954, 1.296, 17.169], [4.379, 0.235, 18.003], [2.54, 5.074, 25.483], [8.084, 3.288, 21.418], [-0.23, 6.817, 23.721], [4.869, 10.657, 20.064], [1.299, 1.144, 20.73], [5.01, 6.7, 19.438], [6.273, 10.276, 21.419], [5.636, 3.621, 19.122], [-0.228, 3.321, 23.72], [2.491, 10.32, 23.523], [9.015, 5.114, 21.939], [9.157, 5.068, 24.008], [3.051, 3.479, 20.089], [3.886, 8.741, 21.926], [0.835, 6.913, 21.435], [1.167, 4.743, 21.375], [7.791, 1.574, 25.482], [1.243, 10.319, 25.108], [7.778, 6.689, 21.331], [1.215, 8.928, 21.271], [7.278, 4.209, 17.184], [9.157, 1.571, 24.007], [5.349, 1.57, 25.536], [6.493, 6.821, 25.11], [6.362, 5.49, 18.45], [2.542, 8.571, 25.481], [4.468, 6.89, 21.271], [2.541, 1.572, 25.476], [7.794, 10.27, 20.399], [7.788, 5.072, 25.479], [3.907, 5.072, 24.007], [9.322, 8.042, 21.661], [7.792, 8.571, 25.483], [7.741, 10.322, 23.525], [1.704, 4.886, 19.213], [5.021, 3.321, 23.722], [2.492, 6.821, 23.524], [5.35, 8.573, 25.533], [8.476, 2.973, 19.586], [-0.232, 10.32, 23.721], [6.531, 4.915, 21.189], [3.909, 1.571, 24.005], [6.495, 10.321, 25.112], [5.02, 6.823, 23.719], [6.552, 8.169, 16.156], [-0.09, 0.033, 14.032], [0.717, 1.72, 15.413], [5.521, 6.38, 16.901], [8.546, 6.919, 16.56], [2.807, 9.65, 19.049], [1.522, 9.405, 15.227], [9.276, 1.735, 21.968], [0.784, 1.528, 17.584], [2.806, 7.228, 15.56], [6.316, 8.091, 21.507], [2.232, 3.967, 15.013], [9.085, 9.88, 15.702], [3.013, 1.858, 14.952], [0.565, 7.02, 12.162], [0.268, 3.654, 14.184], [10.0, 10.132, 18.37], [7.646, 9.311, 17.743], [6.304, 1.666, 14.865], [3.306, 7.563, 18.039], [8.656, 1.474, 17.162], [4.675, 0.369, 14.701], [6.201, 5.892, 12.526], [9.905, 10.353, 20.89], [3.868, 5.129, 15.646], [7.9, 7.215, 14.146], [4.672, 9.062, 17.064], [3.501, 9.01, 14.028], [2.928, 5.366, 17.754], [9.516, 7.757, 18.326]]}, "run_times": ["melt and quench of 2 cells with the learned potential PET-MAD, 64 runs (174 atoms): 2,160 to 6,438 s each on 4 vCPUs (AMD EPYC, Intel Xeon).", "r²SCAN relaxation in VASP, 128 runs (174 atoms): 1,332 to 7,507 s each on 16 vCPUs (AMD EPYC, Intel Xeon).", "HSE06 single point in VASP, 4 runs (174 atoms): 1,498 to 1,744 s each on 16 vCPUs (AMD EPYC)."]}